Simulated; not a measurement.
{"formula": "CsCu3TiSe4", "space_group": "P2_1/m", "property": "Bader charges", "method": {"name": "r²SCAN+rVV10, with Bader's analysis of the density", "program": "our DFT code", "known_error": "In our tests on over 100 crystals, our DFT code's and VASP's mean charges of an element differed by 0.01 e in the median, and by about 0.3 e at most, in perchlorates, where our DFT code's match a calculation with all the electrons."}, "notes": ["Sites are numbered by element in the order of the structure's list, and are given only where an element's atoms differ by 0.05 e or more.", "A Bader charge is not an oxidation state: in a salt it's usually smaller, and in an alloy it also counts how the atoms share the space.", "Our own script averages the atoms' charges, and gives any maximum of the density on a bond between two like atoms of a non-metal or metalloid to those atoms.", "The remaining notes are on the crystal's structure and ground state.", "r²SCAN+rVV10 puts Cu's and Ag's filled d levels too high, so such a compound's gap is typically 0.6 to 1.1 eV too narrow, and can close."], "caution": "The crystal's structure or ground state is in some doubt; see the notes after the results.", "structure": {"cell": {"a": 5.773, "b": 7.68, "c": 10.146, "beta": 106.28}, "sites": [["Cs", "2e", 0.1988, 0.25, 0.3806], ["Cu", "2e", 0.6529, 0.25, 0.8032], ["Cu", "4f", 0.2814, 0.5103, 0.0026], ["Ti", "2e", 0.1467, 0.25, 0.7933], ["Se", "2e", 0.026, 0.25, 0.0067], ["Se", "2e", 0.8036, 0.25, 0.6042], ["Se", "4f", 0.3866, 0.5063, 0.7865]], "relaxed_in": "r²SCAN+rVV10", "starting_structure": "a calculated one from the Materials Project"}, "values": {"mean_charges_e": {"Cs": 0.82, "Cu": 0.34, "Ti": 1.6, "Se": -0.86}, "charges_of_unlike_sites_e": {"Cu1": 0.31, "Cu2": 0.36, "Se1": -0.85, "Se2": -0.97, "Se3": -0.82}, "mean_basin_volumes_Å3": {"Cs": 37.5, "Cu": 13.8, "Ti": 10.5, "Se": 31.6}}, "ground_state": {"method": "r²SCAN+rVV10", "program": "our DFT code", "energy_above_hull_meV_per_atom": 0, "magnetic_order": "none"}, "notes_on_the_results": {"notes": ["The remaining notes are on the crystal's structure and ground state.", "Learned potentials relaxed some other structures of this formula and put them higher, and DFT didn't calculate them, so one may still be lower."]}, "run_times": {"this_property": ["Our DFT code, r²SCAN+rVV10 single point with Bader charges (18 atoms, 90 k-points): 26 s on 16 vCPUs (AMD EPYC)."]}}